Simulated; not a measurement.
{"formula": "Y3GaS", "space_group": "P2_1/m", "property": "electric field gradients and quadrupole couplings", "method": {"name": "r²SCAN+rVV10", "program": "dft", "known_error": "In our tests on 74 crystals, none a known magnet or with a U, 83 quadrupole couplings lay typically 10% from the measured ones, but small ones can be far off, and in four salts with nearly degenerate d orbitals Fe's Mössbauer splittings were mostly 1.6 to 3 times too large."}, "notes": ["The gradients are for atoms at rest. Vzz is the tensor's principal value of largest size. A coupling is the size of eQVzz/h, for the isotope's tabulated quadrupole moment Q (Stone, IAEA, INDC(NDS)-0833, 2021). A site's number counts its element's sites in the structure's order.", "The gradients are those of the magnetic state, whose order, uneven filling of the orbitals or slight distortion can give a site a gradient or an asymmetry that the structure's symmetry forbids. Where it makes a site's atoms differ, the largest is given. An NQR line leaves out the hyperfine field of that order, which would split it."], "caution": "Some of these results are doubtful; see the notes after them.", "structure": {"cell": {"a": 7.917, "b": 3.911, "c": 8.326, "beta": 98.66}, "sites": [["Y", "2e", 0.0802, 0.25, 0.3172], ["Y", "2e", 0.3052, 0.25, 0.9704], ["Y", "2e", 0.612, 0.25, 0.371], ["Ga", "2e", 0.6528, 0.25, 0.7528], ["S", "2e", 0.151, 0.25, 0.6497]], "relaxed_in": "r²SCAN+rVV10", "starting_structure": "a calculated one from the Alexandria database"}, "values": {"sites": {"Y1": {"Vzz_1e21_V_per_m2": 8.0, "asymmetry": 0.33}, "Y2": {"Vzz_1e21_V_per_m2": 7.33, "asymmetry": 0.91}, "Y3": {"Vzz_1e21_V_per_m2": 2.16, "asymmetry": 0.64}, "Ga": {"Vzz_1e21_V_per_m2": 2.23, "asymmetry": 0.53, "Vzz_axis": "along b", "isotope": "69Ga", "quadrupole_coupling_size_MHz": 9.21, "highest_NQR_line_MHz": 4.81}, "S": {"Vzz_1e21_V_per_m2": -1.05, "asymmetry": 0.05, "isotope": "33S", "quadrupole_coupling_size_MHz": 1.77, "highest_NQR_line_MHz": 0.884}}}, "ground_state": {"method": "r²SCAN+rVV10", "program": "dft", "energy_above_hull_meV_per_atom": 64, "magnetic_order": "antiferromagnetic", "kind_of_order_is_decided_in_this_method": false}, "notes_on_the_results": {"notes": ["By Löwdin's projections, Ga's p orbital along the axis of Vzz holds 0.84 electrons, and the two across it 0.97 each on average. These counts move charge from anions to cations, so they compare only between sites with like neighbours, and to about 0.03 electron. In our tests an imbalance of under 0.2 electron followed the gradient poorly.", "At Y1, Y2, Y3 and S, a coarser mesh of k-points may change the gradient by up to a quarter, or by 0.04 × 10²¹ V/m² where it is small.", "Where the asymmetry is near 1, Vzz's sign and axis say little.", "The remaining notes are on the crystal's structure and ground state.", "Another structure of this formula, one built by analogy with a form of Zr₃GaS, in space group Cmcm, lies 54 meV per atom below the crystal.", "The magnetic order is undecided, since the lowest states are too close to rank with confidence. Only some starts reach its moments, and DFT often gives such a metal moments that the real one lacks, so this one's may not be real."]}, "run_times": {"this_property": ["r²SCAN+rVV10 single point with electric field gradients, 2 runs (20 atoms, spin-polarised): 2.3 min (192 k-points) and 4.7 min (378 k-points) on 16 vCPUs (Intel Xeon).", "r²SCAN+rVV10 single point (20 atoms, 180 k-points, spin-polarised): 3.4 min on 16 vCPUs (Intel Xeon).", "Together these used 2.8 vCPU-hours."]}}